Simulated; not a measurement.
{"material": "amorphous SiO₂/largely crystalline HfO₂ with an oxide layer of Rb, at 10.9×10¹⁴ cations/cm²", "family": "thinner and thicker dipole layers between amorphous silica and largely crystalline hafnia", "design": {"dopant": "Rb", "codopant": null, "share": 50, "cations": 12}, "added_cations_1e14_per_cm2": {"Rb": 10.88}, "method": "Learned potentials made this structure. NEP89 quenched the two films, and PET-MAD relaxed them, and then, with every mass set to 25 u, melted the middle of the stack at 5000 K, held it at 3200 K for 4.5 ps, cooled it to 1400 K in 9 ps and then to 100 K, and relaxed it. r²SCAN at 500 eV (PAW, Γ point, dipole correction) then relaxed it for up to 12 steps, towards 0.12 eV/Å. Atoms tagged 0 stayed where the potentials put them, and those tagged 2 moved as one body. The undoped stacks' and crystalline oxides' values were calculated beforehand in the DFT code, with the same PAW files. A threshold shift is the vacuum step of a blank, which is the same stack with a layer of HfO₂, less this stack's. The blank's layer has as many cations as this one. What HSE06 adds to the blank is taken from a blank with eight. No cell was tested for whether bonds still join the silica to the hafnia.", "check_against_measurements": "At this dose the method failed its check. With La, Al and Y, mean shifts from the blank were 0.37 V off, where predicting no shift gives 0.29, though the three came out in the measured order. From the stack with no layer, which wasn't the check's zero, they were 0.20 V off. The measured values were interpolated or scaled from other doses, and the other elements and quantities are unchecked at this one. No measured shift was compared for Rb.", "limits": "There is no silicon channel, gate metal or fixed charge, and the layer was put at the interface by hand. The potentials have no explicit long-range electrostatics. PET-MAD's energies favour large dipoles more than r²SCAN's do, so it probably exaggerates differences between layers. The slab's free faces can set its gap. The melt's height is fixed by an assumed volume for each oxide, which the added thickness mostly repeats.", "note": "This is one small glass. Its step scatters from glass to glass by 0.6 to 1.2 V, depending on the layer, so only the mean of many is a prediction. A state's shares are as the DFT code divides it among the atoms, and another division would give other shares.", "zero_of_the_shifts": "The blank only adds HfO₂ to HfO₂, which should shift nothing, yet its vacuum step lies 0.41 ± 0.05 V from that of the stack with no layer, for an unknown cause. So the zero of these shifts is unsure by about that much, and those from the blank were mostly more negative than the measured ones.", "threshold_shift_of_all_cells_V": {"mean": -2.973, "standard_error": 0.124, "cells": 98, "mean_from_the_stack_with_no_layer": -2.576}, "left_out_of_the_mean_because": "the gap was under 0.2 eV", "r2SCAN": {"vacuum_step_hafnia_less_silica_eV": 4.118, "slab_gap_eV": 0.022, "highest_filled_state_shares": {"O": 0.94, "Si": 0.01, "Hf": 0.03, "Rb": 0.03}, "lowest_empty_state_shares": {"O": 0.68, "Si": 0.26, "Hf": 0.0, "Rb": 0.06}, "threshold_shift_V": -6.056, "largest_force_left_eV_per_angstrom": 0.809, "dopants": {"Rb": {"effective_coordination_number": 4.42, "oxygen_bond_angstrom": 2.789, "share_of_its_oxygens_on_Si": 0.67, "share_of_its_oxygens_on_Hf": 0.38}}, "Si_O_Si_bridges": 44, "oxygens_on_one_Si": 8, "O_O_bonds": 0}, "structure_from_the_learned_potentials": {"cell_angstrom": [10.5, 10.5, 31.0], "elements": "O O Si O O O O Si O O O Si O O O Si O Si Si O O O O O O O Si O Si Si O O O Si O O Si O Si O Si O O O O Si O O Si O Si O O O O Si O O Si O O Si Si O O Si Si O Si Si O O O Hf O Hf O Hf Hf Hf Hf Hf O O O O O Hf O O O O O O O Hf O Hf O Hf O Hf O O Hf O Hf O Hf O O O Hf O O O O Hf O O O O O Hf O Hf Hf O O O Hf O Hf O O O O Hf O Hf O O O O O Rb O Rb Rb Rb Rb O O Rb Rb O Rb Rb O Rb Rb Rb", "tags": "011101100111100111110100110110010101000001100110000011000111101100001101111222121222221211121211222122211122121111222122121211211211111122222121111111111111111111", "positions_angstrom": [[8.967, 6.445, 8.328], [2.072, 1.256, 17.044], [1.659, 3.688, 12.031], [4.822, 6.96, 9.717], [9.405, 0.626, 8.214], [8.276, 4.514, 12.846], [9.227, 4.847, 10.445], [9.169, 3.607, 6.459], [5.308, 5.463, 5.5], [6.951, 5.3, 15.114], [6.054, 0.876, 11.516], [7.854, 7.536, 11.977], [2.596, 10.468, 13.938], [7.286, 8.563, 8.092], [1.901, 3.538, 7.741], [2.03, 2.369, 18.16], [7.722, 10.355, 9.953], [2.062, 4.323, 9.132], [9.35, 10.391, 9.67], [3.037, 9.198, 9.756], [4.008, 9.13, 7.581], [3.643, 4.684, 9.252], [6.119, 5.39, 7.933], [0.86, 5.498, 9.002], [5.435, 9.069, 10.832], [0.398, 4.624, 12.478], [3.455, 10.267, 8.576], [6.782, 6.706, 12.823], [2.876, 1.213, 13.069], [6.698, 5.622, 6.381], [3.082, 10.198, 5.419], [10.153, 0.506, 10.836], [2.336, 0.606, 7.752], [6.725, 9.935, 11.145], [7.866, 4.524, 6.034], [1.578, 2.267, 12.807], [9.377, 0.523, 6.587], [7.292, 7.122, 6.026], [1.704, 3.716, 6.138], [3.676, 7.601, 5.285], [1.979, 0.696, 6.158], [4.119, 2.272, 13.454], [3.374, 7.643, 11.891], [3.804, 6.419, 7.465], [4.608, 0.813, 9.099], [4.441, 3.52, 12.45], [4.742, 2.902, 10.936], [8.884, 2.026, 6.135], [8.414, 7.812, 9.002], [9.402, 3.874, 8.044], [4.685, 5.792, 8.656], [0.396, 0.261, 6.01], [1.605, 3.463, 10.413], [3.073, 4.405, 12.375], [2.661, 4.949, 5.576], [9.754, 5.168, 8.949], [0.123, 4.007, 5.777], [9.344, 6.852, 12.258], [9.471, 5.22, 12.026], [5.694, 4.35, 12.936], [7.68, 7.385, 10.374], [7.172, 8.71, 6.458], [6.919, 5.22, 13.576], [3.319, 0.777, 11.497], [8.358, 9.813, 6.089], [4.127, 9.036, 5.964], [3.829, 6.07, 5.882], [2.122, 2.226, 5.582], [4.088, 8.146, 10.616], [4.638, 1.278, 10.74], [5.762, 9.239, 5.792], [9.689, 8.779, 9.299], [3.408, 3.28, 18.201], [7.267, 3.172, 20.087], [5.453, 9.748, 20.105], [3.803, 9.459, 24.18], [0.301, 5.578, 25.66], [2.05, 1.622, 25.283], [3.808, 8.384, 20.095], [7.298, 4.215, 24.19], [5.607, 5.894, 21.544], [2.051, 6.875, 25.288], [9.041, 5.625, 23.708], [7.303, 8.023, 25.715], [9.039, 0.374, 23.697], [0.301, 8.021, 25.71], [3.736, 9.714, 22.042], [0.3, 4.212, 24.185], [9.208, 9.787, 20.091], [0.265, 6.983, 22.002], [3.736, 1.754, 21.749], [5.554, 8.345, 23.899], [7.359, 3.095, 18.14], [2.05, 5.624, 23.704], [3.778, 6.951, 21.645], [0.271, 8.396, 20.578], [7.298, 2.77, 25.712], [7.3, 9.461, 24.18], [9.047, 3.099, 23.896], [8.997, 5.86, 21.573], [9.05, 8.345, 23.896], [0.3, 9.46, 24.181], [7.295, 0.328, 25.654], [0.256, 4.452, 22.065], [7.343, 8.515, 20.102], [0.332, 9.714, 22.121], [9.046, 1.624, 25.282], [5.549, 3.098, 23.898], [2.078, 0.536, 21.537], [5.552, 5.627, 23.706], [9.091, 2.014, 20.038], [3.747, 8.214, 18.126], [0.239, 3.232, 20.363], [7.322, 9.741, 21.986], [3.802, 0.325, 25.653], [2.052, 3.095, 23.893], [0.301, 2.768, 25.705], [9.023, 0.646, 21.572], [5.548, 0.375, 23.694], [3.801, 8.02, 25.71], [7.29, 4.479, 22.014], [2.051, 8.345, 23.896], [7.343, 7.005, 21.756], [5.552, 6.874, 25.293], [1.952, 9.673, 20.042], [3.871, 3.256, 20.333], [5.549, 1.621, 25.283], [9.16, 7.246, 19.96], [3.851, 4.46, 22.067], [0.293, 0.327, 25.653], [5.526, 0.613, 21.55], [9.077, 4.513, 20.062], [2.041, 5.868, 21.605], [1.831, 7.176, 19.985], [2.053, 4.432, 20.227], [7.264, 1.731, 21.689], [7.298, 5.578, 25.67], [9.05, 6.875, 25.292], [3.798, 2.767, 25.712], [3.801, 4.212, 24.187], [2.048, 0.372, 23.7], [0.376, 1.72, 21.766], [3.801, 5.577, 25.662], [5.63, 7.252, 19.993], [2.054, 1.874, 19.788], [9.066, 5.087, 17.506], [5.473, 1.975, 19.945], [9.3, 1.645, 13.066], [4.432, 8.326, 14.28], [5.892, 6.611, 17.534], [8.97, 0.773, 17.771], [7.31, 8.79, 18.18], [0.646, 3.267, 18.219], [2.251, 5.731, 17.833], [1.513, 9.313, 17.274], [5.516, 4.535, 20.017], [1.072, 8.926, 12.119], [1.205, 7.915, 7.519], [7.641, 9.144, 12.288], [5.204, 0.164, 17.738], [7.165, 2.729, 9.316], [5.395, 3.246, 16.431]]}, "structure_after_r2SCAN": {"cell_angstrom": [10.5, 10.5, 31.0], "elements": "O O Si O O O O Si O O O Si O O O Si O Si Si O O O O O O O Si O Si Si O O O Si O O Si O Si O Si O O O O Si O O Si O Si O O O O Si O O Si O O Si Si O O Si Si O Si Si O O O Hf O Hf O Hf Hf Hf Hf Hf O O O O O Hf O O O O O O O Hf O Hf O Hf O Hf O O Hf O Hf O Hf O O O Hf O O O O Hf O O O O O Hf O Hf Hf O O O Hf O Hf O O O O Hf O Hf O O O O O Rb O Rb Rb Rb Rb O O Rb Rb O Rb Rb O Rb Rb Rb", "tags": "011101100111100111110100110110010101000001100110000011000111101100001101111222121222221211121211222122211122121111222122121211211211111122222121111111111111111111", "positions_angstrom": [[8.967, 6.445, 8.328], [1.108, 0.88, 16.85], [1.765, 3.842, 12.022], [4.753, 6.936, 9.753], [9.405, 0.626, 8.214], [8.469, 4.651, 12.966], [9.326, 4.959, 10.5], [9.169, 3.607, 6.459], [5.308, 5.463, 5.5], [6.606, 5.098, 15.029], [6.001, 0.851, 11.526], [7.888, 7.584, 11.988], [2.65, 10.712, 14.022], [7.286, 8.563, 8.092], [1.901, 3.538, 7.741], [1.105, 2.042, 17.95], [7.758, 10.392, 9.995], [2.063, 4.33, 9.125], [9.38, 10.404, 9.681], [3.047, 9.208, 9.765], [4.008, 9.13, 7.581], [3.634, 4.687, 9.225], [6.119, 5.39, 7.933], [0.86, 5.498, 9.002], [5.492, 9.074, 10.699], [0.587, 4.876, 12.464], [3.455, 10.267, 8.576], [6.88, 6.717, 12.861], [2.951, 1.37, 13.043], [6.698, 5.622, 6.381], [3.082, 10.198, 5.419], [10.229, 0.536, 10.802], [2.336, 0.606, 7.752], [6.73, 9.948, 11.15], [7.866, 4.524, 6.034], [1.689, 2.467, 12.863], [9.377, 0.523, 6.587], [7.292, 7.122, 6.026], [1.704, 3.716, 6.138], [3.676, 7.601, 5.285], [1.979, 0.696, 6.158], [4.248, 2.396, 13.336], [3.451, 7.783, 11.989], [3.804, 6.419, 7.465], [4.608, 0.813, 9.099], [4.567, 3.6, 12.273], [4.773, 2.907, 10.788], [8.884, 2.026, 6.135], [8.414, 7.812, 9.002], [9.402, 3.874, 8.044], [4.685, 5.792, 8.656], [0.396, 0.261, 6.01], [1.622, 3.503, 10.428], [3.226, 4.527, 12.249], [2.661, 4.949, 5.576], [9.754, 5.168, 8.949], [0.123, 4.007, 5.777], [9.424, 7.001, 12.255], [9.602, 5.373, 12.081], [5.945, 4.343, 12.512], [7.7, 7.379, 10.383], [7.172, 8.71, 6.458], [6.95, 5.192, 13.518], [3.306, 0.853, 11.487], [8.358, 9.813, 6.089], [4.127, 9.036, 5.964], [3.829, 6.07, 5.882], [2.122, 2.226, 5.582], [4.124, 8.181, 10.661], [4.638, 1.291, 10.694], [5.762, 9.239, 5.792], [9.686, 8.781, 9.287], [2.512, 2.892, 17.918], [6.358, 2.887, 19.953], [4.535, 9.471, 19.878], [2.863, 9.152, 23.962], [-0.639, 5.27, 25.442], [1.11, 1.315, 25.066], [2.878, 8.1, 19.932], [6.358, 3.908, 23.972], [4.644, 5.586, 21.352], [1.111, 6.567, 25.07], [8.101, 5.318, 23.49], [6.363, 7.716, 25.497], [8.099, 0.067, 23.479], [-0.639, 7.713, 25.493], [2.818, 9.408, 21.782], [-0.64, 3.904, 23.968], [8.246, 9.469, 19.866], [-0.676, 6.684, 21.784], [2.787, 1.463, 21.52], [4.614, 8.037, 23.681], [6.453, 2.856, 17.949], [1.11, 5.317, 23.487], [2.813, 6.669, 21.426], [-0.68, 8.08, 20.385], [6.358, 2.463, 25.495], [6.36, 9.154, 23.962], [8.107, 2.791, 23.678], [8.061, 5.554, 21.378], [8.11, 8.037, 23.678], [-0.641, 9.153, 23.964], [6.355, 0.021, 25.436], [-0.664, 4.155, 21.819], [6.389, 8.219, 19.999], [-0.624, 9.431, 21.881], [8.106, 1.317, 25.064], [4.609, 2.791, 23.681], [1.138, 0.231, 21.348], [4.612, 5.32, 23.489], [8.158, 1.7, 19.811], [2.852, 7.949, 17.85], [-0.695, 2.924, 20.155], [6.378, 9.442, 21.743], [2.862, 0.018, 25.435], [1.112, 2.788, 23.676], [-0.639, 2.461, 25.488], [8.109, 0.342, 21.374], [4.608, 0.068, 23.477], [2.861, 7.712, 25.493], [6.338, 4.191, 21.752], [1.111, 8.038, 23.678], [6.397, 6.73, 21.534], [4.612, 6.567, 25.075], [1.026, 9.36, 19.835], [2.944, 2.968, 20.143], [4.608, 1.314, 25.065], [8.2, 6.938, 19.737], [2.915, 4.175, 21.828], [-0.648, 0.02, 25.435], [4.598, 0.325, 21.362], [8.156, 4.201, 19.868], [1.088, 5.547, 21.394], [0.876, 6.864, 19.737], [1.128, 4.114, 19.974], [6.352, 1.443, 21.499], [6.357, 5.271, 25.452], [8.109, 6.568, 25.074], [2.857, 2.46, 25.495], [2.861, 3.904, 23.969], [1.108, 0.065, 23.482], [-0.549, 1.441, 21.54], [2.86, 5.27, 25.444], [4.673, 6.98, 19.819], [1.11, 1.545, 19.536], [8.268, 4.879, 17.406], [4.565, 1.705, 19.767], [10.408, 1.535, 14.811], [3.911, 8.382, 15.22], [5.088, 6.118, 17.528], [7.786, 0.396, 17.621], [6.324, 8.478, 17.941], [-0.264, 2.948, 17.897], [1.414, 5.4, 17.65], [0.503, 8.876, 17.277], [4.557, 4.27, 19.771], [1.154, 9.12, 12.175], [1.2, 7.915, 7.556], [7.628, 9.168, 12.287], [3.985, 0.159, 17.681], [7.727, 2.765, 10.501], [4.66, 3.138, 16.26]]}, "run_times": ["melt and quench of 2 cells with the learned potential PET-MAD, 64 runs (162 atoms): 3,650 to 7,437 s each on 4 vCPUs (AMD EPYC).", "r²SCAN relaxation, 106 runs (162 atoms): 187 to 972 s each on 16 vCPUs (AMD EPYC, Intel Xeon).", "HSE06 single point, 4 runs (162 atoms): 448 to 1,031 s each on 16 vCPUs (AMD EPYC, Intel Xeon).", "r²SCAN relaxation (162 atoms): 435 s on 16 vCPUs (AMD EPYC)."]}